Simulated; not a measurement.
{"formula": "Sr4Ag5Zn2", "space_group": "P2/m", "property": "plasma frequency and Fermi velocity", "method": {"name": "r²SCAN", "program": "The DFT code and BoltzTraP2 26.3.1", "known_error": "In our tests on 28 metals, its plasma frequencies missed the measured ones by 13% in the median and were mostly too high, most of all in the magnets Fe and FeSn, at 1.7 and 2.6 times the measured."}, "notes": ["BoltzTraP2 interpolated the bands from 3857 irreducible k-points. The sums over the Fermi surface are at 300 K, without spin–orbit coupling. The plasma frequency is Drude's, unscreened. All electrons are taken to have one mean free path λ, which isn't calculated. Correlations that make electrons heavier are left out."], "values": {"plasma_frequency_eV": 3.98, "rms_fermi_velocity_1e5_m_per_s": 5.72, "resistivity_times_mean_free_path_1e-16_ohm_m2": 19.1, "lowest_plasma_frequency_eV": 3.63, "highest_plasma_frequency_eV": 4.2, "resistivity_times_mean_free_path_along_best_axis_1e-16_ohm_m2": 17.7, "resistivity_times_mean_free_path_along_worst_axis_1e-16_ohm_m2": 21.4}, "structure": {"cell": {"a": 7.558, "b": 4.527, "c": 8.645, "beta": 91.44}, "sites": [["Sr", "2m", 0.2384, 0, 0.3728], ["Sr", "2m", 0.2697, 0, 0.8684], ["Ag", "1b", 0, 0.5, 0], ["Ag", "2n", 0.0783, 0.5, 0.6508], ["Ag", "2n", 0.3736, 0.5, 0.1221], ["Zn", "2n", 0.4242, 0.5, 0.6261]], "relaxed_in": "r²SCAN", "starting_structure": "a calculated one from the Alexandria database"}, "ground_state": {"method": "r²SCAN", "program": "dft", "energy_above_hull_meV_per_atom": 52, "magnetic_order": "none"}, "notes_on_the_results": {"notes": ["The plasma frequency is 4.20 eV along b, 4.08 at 3° from the normal to the bc plane and 3.63 at 3° from c, with a root mean square of 3.98. On their own k-mesh, these sums have 0.50 states per eV and atom at the Fermi level.", "The resistivity times λ is 17.7 × 10⁻¹⁶ Ω m² along b, 18.6 at 11° from the normal to the bc plane and 21.4 at 11° from c, with a harmonic mean of 19.1."]}, "run_times": {"this_property": ["r²SCAN single point with band energies, 13 runs (11 atoms, 168 k-points): from 14 s (bands at 78 k-points) to 51 s (bands at 320 k-points) on 16 vCPUs, summing to 6.6 min.", "BoltzTraP2, band interpolation and Boltzmann transport, 4 runs (11 atoms, 7 bands): from 3 s (78 irreducible k-points) to 13 s (1,397 irreducible k-points) on 4 vCPUs (AMD EPYC), summing to 28 s.", "BoltzTraP2, band interpolation and Boltzmann transport (11 atoms, 7 bands, 3,857 irreducible k-points): 44 s on 32 vCPUs (AMD EPYC).", "Together these used 2.2 vCPU-hours."]}}